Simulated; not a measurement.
{"property": "hyperfine couplings of a paramagnetic defect, as ESR and ENDOR would see them", "host": "orthorhombic Si₂N₂O", "formula": "Si2N2O", "defect": "O on a site of N", "symbol": "O_N", "charge": -2, "spin_S": "1/2", "method": "Every coupling is calculated by DFT, and not measured, in the plane-wave PAW program VASP 6.6.1 (a patched build), with the tensors as in Szász, Hornos, Marsman and Gali (Phys. Rev. B 88, 075202). Each is under its method's name: the screened hybrid HSE06; DD-PBE0, an unscreened hybrid with a share of 1/ε∞ = 0.311 of exact exchange (with ε∞ from r²SCAN in our DFT code); the meta-GGA r²SCAN; or the GGA PBEsol. With less exact exchange a trapped carrier tends to spread further. The cell has 160 sites, on r²SCAN's lattice from our DFT code, with the Γ point alone, a cutoff of 400 eV and the PAW files N, O and Si_GW. The starting structure and the spin came from an earlier search over sites, shapes and spins, in r²SCAN and HSE06 in our DFT code. HSE06 relaxed it at that spin, aiming at forces under 0.05 eV/Å. Each method was then made self-consistent at that one structure and spin, from HSE06's orbitals. The contact term includes VASP's perturbative term for the core's polarisation at N and O, which VASP finds with a GGA's potential in every method. It leaves out the frozen core's polarisation at Si. The calculation is scalar-relativistic, with no spin–orbit coupling, and so has no g shift and no orbital term. It has no vibrations either. Nuclear spins, moments and abundances are from EasySpin's table, after Stone (IAEA INDC(NDS)-0658 and 0650).", "lab_check": "For nuclei other than transition-metal guests' own, the method passed its check against 73 measured couplings of 45 centres: HSE06's median error in a coupling's size was 7%, with 65 within 30%. DD-PBE0's was 7%, r²SCAN's 10% and PBEsol's 19%. HSE06's median error in 16 measured quadrupole couplings' sizes was 8%, and 58 of 71 centres had the point group of their source's model. Signs weren't checked, and many of the measured values were read from abstracts or from others' tables. Another 8 measured centres have no finished calculation.", "known_error": "In tests in HSE06 on a few centres, the largest coupling of the atom with the most spin changed by up to 7% in a cell twice as large (5 centres, in SiC, AlN, Si₃N₄ and HfO₂), by up to 3% with a higher cutoff and finer grids (9 centres), and by under 1% when relaxed further (10). In the first two of those tests, weaker couplings changed by up to 11% and 6%. All of those were at the Γ point. For five more centres in smaller cells of InGaZnO₄, In₂O₃ and ZnO, three of them at a mean-value point, the higher cutoff and finer grids changed none by over 4%. In narrower gaps the spin reaches further, and the errors are larger: for Se⁺ in Si, in PBEsol, 512 sites on a mesh changed the nearest Si's coupling by about 20%, and a weaker one by over a factor of two. Each PAW file was tested on a few small radicals or free ions, against all-electron X2C in PySCF in the same functional, with the coupling's operator by our own code. Each isotope below has VASP's error in a for the worst test with s-like spin, and for the worst with pure p or d spin, whose a comes from polarisation alone, where there was such a test. Those errors are percentages of the all-electron HSE06 value, and a positive one lies on the side away from zero. With p or d spin, much of r²SCAN's and PBEsol's difference from HSE06 in a is this error in the core's treatment, so b and the atoms' spins compare the functionals more fairly. The field gradients weren't tested in that way. Quadrupole couplings of B, Zn, Ga, Ge and In may be somewhat off. Searching 61 defects again, with three times the random moves, found a lower state at 7 of their 183 stable charges (4%).", "definitions": "Couplings are for H = S·A·I, with the state's whole spin S, and include the sign of the isotope's magnetic moment. The isotropic part a is the contact term. The axial part b is half of the dipolar principal value of largest size, so an axial tensor has a + 2b along its axis and a − b across it. At g = 2, 28.0 MHz splits a line by 1 mT. Vzz is the electric field gradient's principal value of largest size, and η is |Vxx − Vyy|/|Vzz|. In the methods other than HSE06, b and Vzz are from the principal values whose axes lie nearest to HSE06's. An atom's spin is the net spin, in electrons, of all the space that is nearer to it than to any other atom, so a vacancy's is shared among its neighbours. The parts by angular momentum are those within its PAW sphere, which misses much of a diffuse orbital and can take in some of a neighbour's. Places are in Å from the defect's middle. They and the axes are in the Cartesian frame of the primitive cell below. A small v is a vacancy.", "notes": ["In the search this charge was never the lowest, at any Fermi level in the gap, so it would be seen only out of equilibrium, as after light or irradiation."], "structure_in_HSE06": {"in_words": "One O lies between the sites, with 3 Si at 1.75 to 1.88 Å and 1 N at 2.29 Å. A 3-fold site of N is empty, 1.36 Å from the O. A host's atom between the sites, with an empty site beside it, has sometimes just swung aside, with its bonds whole.", "atoms_as_element_x_y_z_spin": ["O -0.36 0.16 -0.55 0.06", "Si 0.20 -0.09 2.00 0.18", "Si 1.10 1.02 -0.12 0.19", "Si -0.09 -1.55 -0.11 0.28", "Si -0.01 0.02 -2.40 0.00", "N 1.10 1.28 -1.92 0.00", "N 0.37 -1.60 -1.84 0.00"]}, "spin_on_all_atoms_by_element": {"HSE06": {"N": 0.18, "O": 0.13, "Si": 0.69}, "DD-PBE0": {"N": 0.17, "O": 0.13, "Si": 0.69}, "r²SCAN": {"N": 0.18, "O": 0.13, "Si": 0.69}, "PBEsol": {"N": 0.18, "O": 0.14, "Si": 0.68}}, "isotopes": {"¹⁷O": {"I": "5/2", "γ/2π_MHz/T": -5.774, "Q_barn": -0.0256, "natural_abundance_percent": 0.038, "tests_on_radicals": {"with s-like spin": {"all_electron_a_in_HSE06_MHz": -275, "VASP's_error_percent": {"HSE06": 3, "r²SCAN": 15, "PBEsol": 6}}, "with pure p spin": {"all_electron_a_in_HSE06_MHz": -58.8, "VASP's_error_percent": {"HSE06": 5, "r²SCAN": 69, "PBEsol": 19}}, "VASP's_error_in_b_in_HSE06_percent": 2}}, "²⁹Si": {"I": "1/2", "γ/2π_MHz/T": -8.465, "natural_abundance_percent": 4.6832, "tests_on_radicals": {"with s-like spin": {"all_electron_a_in_HSE06_MHz": -416, "VASP's_error_percent": {"HSE06": 1, "r²SCAN": -5, "PBEsol": 2}}, "with pure p spin": {"all_electron_a_in_HSE06_MHz": -145, "VASP's_error_percent": {"HSE06": 3, "r²SCAN": -15, "PBEsol": 8}}, "VASP's_error_in_b_in_HSE06_percent": -1}}, "¹⁴N": {"I": "1", "γ/2π_MHz/T": 3.078, "Q_barn": 0.02044, "natural_abundance_percent": 99.632, "tests_on_radicals": {"with s-like spin": {"all_electron_a_in_HSE06_MHz": 127, "VASP's_error_percent": {"HSE06": 2, "r²SCAN": 13, "PBEsol": 5}}, "with pure p spin": {"all_electron_a_in_HSE06_MHz": 26.2, "VASP's_error_percent": {"HSE06": 6, "r²SCAN": 67, "PBEsol": 22}}, "VASP's_error_in_b_in_HSE06_percent": 3}}}, "about_the_shells": "No symmetry was imposed on the runs. The approximate point group has those of the crystal's operations that keep the nearby atoms within 0.07 Å (0.2 Å in a flexible network, if its bonds match), and the main spins and their couplings within 15%, in HSE06 or on a mesh if one was run. Spins and tensors are averaged over it, since the supercell and its k-point often have less symmetry than the defect. Where they split like nuclei by more than that, the group found is too low. A shell is the nuclei of one element that lie about as far from the defect's middle and whose principal values match within about 5% of the largest, by symmetry or by chance. Its values are their mean, and its place, neighbours and axis are those of one of them. Only the defect's own atoms, those with the most spin and the most strongly coupled are given, and none that lies nearly as close to the defect's image in the next cell. The values are for one frozen structure, whose spin can be gathered on fewer atoms than ESR finds. A real centre that hops or tunnels between like distortions shows their average, and one on another of the host's sites may differ.", "approximate_point_group": "C1", "shells": [{"nucleus": "¹⁷O", "count": 1, "role": "the defect's own", "place_Å": "-0.36 0.16 -0.55", "from_the_nearest_atom_with_the_most_spin_Å": 1.78, "neighbours": "3 Si at 1.75 to 1.88 Å", "spin_on_each_atom": {"HSE06": 0.059, "DD-PBE0": 0.059, "r²SCAN": 0.056, "PBEsol": 0.058}, "spin_in_its_sphere_in_HSE06": {"s": 0.001, "p": 0.042}, "isotropic_a_MHz": {"HSE06": -4.58, "DD-PBE0": -5.44, "r²SCAN": -7.99, "PBEsol": -0.14}, "core's_part_of_a_in_HSE06_MHz": 7.72, "axial_b_MHz": {"HSE06": -9.71, "DD-PBE0": -9.74, "r²SCAN": -9.51, "PBEsol": -9.46}, "principal_values_in_HSE06_MHz": [-24.0, 6.51, 3.75], "axis_of_b_in_HSE06": "0.37 0.92 -0.15", "quadrupole_coupling_eQVzz/h_MHz": {"HSE06": -2.14, "DD-PBE0": -2.17, "r²SCAN": -2.03, "PBEsol": -2.01}, "η_in_HSE06": 0.77}, {"nucleus": "²⁹Si", "count": 1, "role": "the one with the most spin in HSE06", "place_Å": "-0.09 -1.55 -0.11", "neighbours": "2 O at 1.66 to 1.78 Å and 2 N at 1.80 to 1.82 Å", "spin_on_each_atom": {"HSE06": 0.276, "DD-PBE0": 0.279, "r²SCAN": 0.278, "PBEsol": 0.257}, "spin_in_its_sphere_in_HSE06": {"s": 0.058, "p": 0.077, "d": 0.022}, "isotropic_a_MHz": {"HSE06": -539, "DD-PBE0": -542, "r²SCAN": -546, "PBEsol": -526}, "axial_b_MHz": {"HSE06": -28.7, "DD-PBE0": -29.3, "r²SCAN": -28.9, "PBEsol": -25.6}, "principal_values_in_HSE06_MHz": [-596, -512, -509], "axis_of_b_in_HSE06": "0.17 0.43 0.89"}, {"nucleus": "²⁹Si", "count": 1, "place_Å": "1.10 1.02 -0.12", "from_the_nearest_atom_with_the_most_spin_Å": 2.83, "neighbours": "2 O at 1.71 to 1.75 Å and 2 N at 1.75 to 1.81 Å", "spin_on_each_atom": {"HSE06": 0.186, "DD-PBE0": 0.188, "r²SCAN": 0.188, "PBEsol": 0.174}, "spin_in_its_sphere_in_HSE06": {"s": 0.035, "p": 0.052, "d": 0.019}, "isotropic_a_MHz": {"HSE06": -327, "DD-PBE0": -327, "r²SCAN": -338, "PBEsol": -327}, "axial_b_MHz": {"HSE06": -19.9, "DD-PBE0": -20.2, "r²SCAN": -20.3, "PBEsol": -18.0}, "principal_values_in_HSE06_MHz": [-367, -308, -307], "axis_of_b_in_HSE06": "-0.11 -0.51 0.86"}, {"nucleus": "²⁹Si", "count": 1, "place_Å": "0.20 -0.09 2.00", "from_the_nearest_atom_with_the_most_spin_Å": 2.58, "neighbours": "1 O at 1.71 Å and 2 N at 1.78 to 1.82 Å", "spin_on_each_atom": {"HSE06": 0.178, "DD-PBE0": 0.178, "r²SCAN": 0.173, "PBEsol": 0.183}, "spin_in_its_sphere_in_HSE06": {"s": -0.012, "p": 0.032, "d": 0.037}, "isotropic_a_MHz": {"HSE06": 123, "DD-PBE0": 133, "r²SCAN": 115, "PBEsol": 58.0}, "axial_b_MHz": {"HSE06": -16.9, "DD-PBE0": -17.1, "r²SCAN": -17.1, "PBEsol": -15.4}, "principal_values_in_HSE06_MHz": [145, 134, 89.2], "axis_of_b_in_HSE06": "0.44 0.90 -0.02"}, {"nucleus": "¹⁷O", "count": 1, "place_Å": "2.77 0.72 0.06", "from_the_nearest_atom_with_the_most_spin_Å": 3.65, "neighbours": "2 Si at 1.61 to 1.71 Å", "spin_on_each_atom": {"HSE06": 0.022, "DD-PBE0": 0.022, "r²SCAN": 0.021, "PBEsol": 0.023}, "spin_in_its_sphere_in_HSE06": {"s": 0.005, "p": 0.01}, "isotropic_a_MHz": {"HSE06": -49.5, "DD-PBE0": -49.2, "r²SCAN": -50.1, "PBEsol": -50.6}, "core's_part_of_a_in_HSE06_MHz": 0.88, "axial_b_MHz": {"HSE06": -2.57, "DD-PBE0": -2.6, "r²SCAN": -2.57, "PBEsol": -2.43}, "principal_values_in_HSE06_MHz": [-54.7, -47.1, -46.8], "axis_of_b_in_HSE06": "0.86 0.08 -0.50", "quadrupole_coupling_eQVzz/h_MHz": {"HSE06": -5.98, "DD-PBE0": -6.01, "r²SCAN": -5.74, "PBEsol": -5.64}, "η_in_HSE06": 0.13}, {"nucleus": "²⁹Si", "count": 1, "place_Å": "1.29 -4.40 -0.19", "from_the_nearest_atom_with_the_most_spin_Å": 3.17, "neighbours": "1 O at 1.64 Å and 3 N at 1.71 to 1.73 Å", "spin_on_each_atom": {"HSE06": 0.014, "DD-PBE0": 0.014, "r²SCAN": 0.015, "PBEsol": 0.015}, "spin_in_its_sphere_in_HSE06": {"s": 0.005, "p": 0.006, "d": 0.001}, "isotropic_a_MHz": {"HSE06": -47.3, "DD-PBE0": -45.9, "r²SCAN": -49.9, "PBEsol": -53.0}, "axial_b_MHz": {"HSE06": -2.56, "DD-PBE0": -2.56, "r²SCAN": -2.62, "PBEsol": -2.54}, "principal_values_in_HSE06_MHz": [-52.4, -44.8, -44.7], "axis_of_b_in_HSE06": "-0.03 0.73 0.68"}, {"nucleus": "¹⁴N", "count": 1, "place_Å": "0.92 -2.91 0.56", "from_the_nearest_atom_with_the_most_spin_Å": 1.82, "neighbours": "3 Si at 1.71 to 1.82 Å", "spin_on_each_atom": {"HSE06": 0.05, "DD-PBE0": 0.05, "r²SCAN": 0.048, "PBEsol": 0.049}, "spin_in_its_sphere_in_HSE06": {"s": 0.012, "p": 0.022}, "isotropic_a_MHz": {"HSE06": 36.6, "DD-PBE0": 36.7, "r²SCAN": 37.3, "PBEsol": 36.0}, "core's_part_of_a_in_HSE06_MHz": -0.99, "axial_b_MHz": {"HSE06": 1.92, "DD-PBE0": 1.95, "r²SCAN": 1.91, "PBEsol": 1.8}, "principal_values_in_HSE06_MHz": [40.4, 34.9, 34.4], "axis_of_b_in_HSE06": "-0.47 0.88 -0.06", "quadrupole_coupling_eQVzz/h_MHz": {"HSE06": -2.07, "DD-PBE0": -2.08, "r²SCAN": -1.97, "PBEsol": -1.94}, "η_in_HSE06": 0.22}, {"nucleus": "¹⁷O", "count": 1, "place_Å": "-1.64 -2.13 0.00", "from_the_nearest_atom_with_the_most_spin_Å": 1.66, "neighbours": "2 Si at 1.60 to 1.66 Å", "spin_on_each_atom": {"HSE06": 0.033, "DD-PBE0": 0.033, "r²SCAN": 0.034, "PBEsol": 0.034}, "spin_in_its_sphere_in_HSE06": {"s": 0.003, "p": 0.017}, "isotropic_a_MHz": {"HSE06": -28.6, "DD-PBE0": -28.8, "r²SCAN": -31.8, "PBEsol": -27.3}, "core's_part_of_a_in_HSE06_MHz": 2.71, "axial_b_MHz": {"HSE06": -4.13, "DD-PBE0": -4.19, "r²SCAN": -4.32, "PBEsol": -3.91}, "principal_values_in_HSE06_MHz": [-36.9, -24.6, -24.3], "axis_of_b_in_HSE06": "0.56 0.46 0.69", "quadrupole_coupling_eQVzz/h_MHz": {"HSE06": -4.95, "DD-PBE0": -4.99, "r²SCAN": -4.7, "PBEsol": -4.65}, "η_in_HSE06": 0.15}], "agreement_between_methods": {"about": "Each is against HSE06. The overlap is 1 − Σ|s − s′|/Σ(|s| + |s′|) over all atoms, and is 1 where their spins are the same. The counts and the mean are over the shells above that have a principal value of 5 MHz or more in HSE06, and the mean is of the changes' sizes, in the principal value whose axis lies nearest to that of HSE06's largest.", "DD-PBE0": {"overlap_of_the_atoms'_spins": 0.99, "shells_with_the_same_sign_of_a": "8 of 8", "same_strongest_shell": true, "mean_change_in_the_largest_principal_value_percent": 2}, "r²SCAN": {"overlap_of_the_atoms'_spins": 0.99, "shells_with_the_same_sign_of_a": "8 of 8", "same_strongest_shell": true, "mean_change_in_the_largest_principal_value_percent": 5}, "PBEsol": {"overlap_of_the_atoms'_spins": 0.97, "shells_with_the_same_sign_of_a": "8 of 8", "same_strongest_shell": true, "mean_change_in_the_largest_principal_value_percent": 11}}, "host_crystal": {"space_group": "Cmc2_1", "primitive_cell_Å": ["0.0000 0.0000 4.8559", "4.4423 2.7505 0.0000", "-4.4423 2.7505 0.0000"], "supercell_matrix": [[-2, 2, 1], [-2, -2, -1], [0, -2, 1]], "nearest_image_Å": 13.5}, "run_times": ["a rough start in PBEsol or PBEsol+U, an HSE06 relaxation, and the couplings in HSE06 and then in the three other methods, in VASP (160 atoms): 5,351 s on 16 vCPUs (AMD EPYC)."]}